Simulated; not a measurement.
{"step": "cyclo[C(CHCH3)CHCHCHCH]* → cyclo[C(CHCH2)CHCHCHCH]* + H*", "face": "RuAl(100)", "about": "Part of a network of reactions for the thermal atomic layer deposition of RuAl on itself. The slab was cut from the crystal at rev-vdW-DF2's lattice (a = 2.993 Å), and is 8.8 Å thick, with its lowest 57% of atoms held and Al outermost. In rev-vdW-DF2 it had the lowest surface energy of 8 endings of 5 low-index faces that aren't polar, each in its smallest cell, at chemical potentials midway between those of the film's equilibria with its two neighbouring solids. In rev-vdW-DF2's tests of this slab with Cl, CO and an adatom, a finer k-mesh than the energies' moved an energy of adsorption by up to 0.02 eV (0.9%), a wider cell (where the site was the same) by 0.02 eV (0.9%), and more held layers by 0.02 eV (1.2%), where the percentages are of those energies' mean size.", "method": "Plane-wave PAW DFT in our DFT code. rev-vdW-DF2 made the structures and vibrations, from starts that learned potentials proposed, and r²SCAN+rVV10, optB88-vdW and RPBE are single points on those structures. optB88-vdW is close kin to rev-vdW-DF2, so their agreement shows little, and RPBE has no dispersion, so it binds large fragments too weakly. A star marks what is adsorbed. Each fragment is alone in its cell on a clean face, where a film that grows is crowded and rough. Energies are electronic, with no zero-point energy unless they say so. The slab is Al48Ru36, with its lowest 48 atoms held, in a cell of 1.07 nm² by 27.5 Å, with a dipole correction. Its k-mesh is 2×2 shifted for structures and 3×3 for energies, which are extrapolated from a Gaussian smearing of 0.2 eV. Each energy had a search for lower electronic states. rev-vdW-DF2's also tested for a magnet, and the other methods have spin only where it found one. Wavenumbers are with the slab held still, so by the reduced mass the stretch of a bond to one of its atoms is too low, by up to about half where that atom is much the lighter. Reactants and products are each at their lowest found, and apart, from runs that aren't among those timed here. Free molecules and solids were relaxed in rev-vdW-DF2 too, in cells and meshes of their own, and each method has one cutoff for them and the slab. Atoms count as bonded within 1.22 times the sum of their covalent radii plus 0.1 Å, and hollows of different stacking aren't told apart.", "search": "The learned potential PET-MAD began 18 scans and 40 guesses with the bonds half made, and refined the lowest, which it also tried at 24 other places. Another learned potential climbed from 32 copies of the lowest tops. DFT tried 4 of the lowest paths, and a lower one may exist. Moves between sites and conformers are taken to be faster than the step. One calculator jumped between all these structures, which is the likely cause of any warning on its trajectory's energy.", "known_errors": ["Against 15 barriers of small molecules on Ru, Rh, Ir and NiAl, derived from measurements (three are those of functionals that match molecular beams, one of them RPBE), the mean absolute error was 0.41 eV (46% of the mean size) in rev-vdW-DF2, 0.50 (55%) in r²SCAN+rVV10, 0.35 (39%) in optB88-vdW and 0.16 (18%) in RPBE. On average rev-vdW-DF2 put the 7 from the gas 0.56 eV (77%) too low, the 5 splittings on the surface 0.29 eV (31%) too low and the 3 recombinations 0.28 eV (22%) too high. In rev-vdW-DF2, 29 differences between them of over 0.2 eV (0.87 on average) were 58% off, and 86% had the right sign. So rev-vdW-DF2 missed our pass mark (0.2 eV and 25%, with differences under 50% off and 85% right in sign). RPBE met it. Trends between faces are barely tested. No measured case had a halogen, a precursor or a large ligand, or was on Mo or a silicide.", "A random 162 steps were searched again on PET-MAD alone, about three times as hard and from another seed. In rev-vdW-DF2 its top was over 0.1 eV lower (about 14% of a typical barrier) in 24, and that much higher in 11. Only 10 of the lower ones were converged saddles that lead to the products, and those were at most 0.5 eV lower.", "As a test of the program alone, VASP made r²SCAN+rVV10 single points on the same structures for 1099 steps of smaller fragments without spin. Its barriers differed from our DFT code's by a mean 0.004 eV (0.6% of their mean size), and by at most 0.03."], "outcome": "The top is a saddle that was converged on DFT's forces, with a negative curvature along its mode. DFT relaxations from its two sides gave the structures before and after it. Those could stop at 0.05 eV/Å, so either may be a shelf and no true minimum.", "top_above_the_reactants_eV": {"rev-vdW-DF2": 1.31, "r²SCAN+rVV10": 1.45, "optB88-vdW": 1.27, "RPBE": 1.29, "range": "0.18 eV, 14% of their mean size (0.18 eV without RPBE)"}, "top_above_the_free_molecule_eV": {"rev-vdW-DF2": -1.33, "r²SCAN+rVV10": -1.18, "optB88-vdW": -1.4, "RPBE": -0.12, "range": "1.28 eV, 127% of their mean size (0.22 eV without RPBE)", "signs": "agree"}, "reaction_energy_eV": {"rev-vdW-DF2": 0.49, "r²SCAN+rVV10": 0.76, "optB88-vdW": 0.41, "RPBE": 0.48, "range": "0.35 eV, 65% of their mean size (0.35 eV without RPBE)", "signs": "agree"}, "rates": {"about": "By transition-state theory, at kT/h over the highest in free energy of the top and the two sides, with no tunnelling, diffusion or count of equivalent paths. Where two fragments meet, a constant is per site, and is to be multiplied by both coverages. The adsorbate's atoms vibrate harmonically on a rigid slab, with imaginary modes and those under 50 cm⁻¹ raised to that, which understates the entropy of what is loosely bound.", "°C": [200, 300, 400], "forward": {"rev-vdW-DF2_zero_point_change_to_the_top_eV": -0.15, "rev-vdW-DF2_prefactor_over_the_top_at_300_°C_per_s": "1.2e+13", "log10_rate_constant_per_s": {"rev-vdW-DF2": [0.6, 2.8, 4.4], "r²SCAN+rVV10": [-0.9, 1.6, 3.4], "optB88-vdW": [1.0, 3.2, 4.7], "RPBE": [0.8, 3.0, 4.6], "range": [1.9, 1.6, 1.3], "range_without_RPBE": [1.9, 1.6, 1.3]}}, "backward": {"rev-vdW-DF2_zero_point_change_to_the_top_eV": 0.01, "rev-vdW-DF2_prefactor_over_the_top_at_300_°C_per_s": "4.8e+13", "log10_rate_constant_per_s": {"rev-vdW-DF2": [4.8, 6.4, 7.5], "r²SCAN+rVV10": [6.2, 7.5, 8.5], "optB88-vdW": [4.3, 6.0, 7.2], "RPBE": [4.9, 6.5, 7.6], "range": [1.9, 1.5, 1.3], "range_without_RPBE": [1.9, 1.5, 1.3]}}, "from_the_gas": {"about": "Of an ideal gas that is trapped at every collision, and then either leaves or takes this step, on 15 sites a nm².", "collisions_per_site_and_s_at_10_Pa": [8400.0, 7600.0, 7100.0], "log10_chance_per_collision": {"rev-vdW-DF2": [0.0, 0.0, 0.0], "r²SCAN+rVV10": [0.0, 0.0, 0.0], "optB88-vdW": [0.0, 0.0, 0.0], "RPBE": [-3.1, -3.4, -3.6], "range": [3.1, 3.4, 3.6], "range_without_RPBE": [0.0, 0.0, 0.0]}}}, "in_rev-vdW-DF2": {"apart": {"cyclo[C(CHCH3)CHCHCHCH]*": "C to 1 Al (×5)", "cyclo[C(CHCH2)CHCHCHCH]*": "C to 1 Al (×5)", "H*": "H to 1 Al"}, "along_the_path": {"before": {"eV_against_the_top_on_the_structures_mesh": -1.31, "parting_C1–H2_Å": 1.1, "bonded": "C to 1 Al (×5)"}, "top": {"eV_against_the_top_on_the_structures_mesh": 0.0, "parting_C1–H2_Å": 1.92, "bonded": "H to 1 Al; C to 1 Al (×3)"}, "after": {"eV_against_the_top_on_the_structures_mesh": -0.53, "parting_C1–H2_Å": 3.13, "bonded": "C to 1 Al (×3); H to 1 Al"}}, "at_the_top": {"bonds_to_the_slab_Å": {"H2–Al(s)": [1.66], "C5–Al(s)": [2.5], "C8–Al(s)": [2.35], "C12–Al(s)": [2.41]}, "own_bonds_Å": {"C1–C5": 1.38, "C5–C7": 1.45, "C7–C8": 1.45, "C8–C10": 1.43, "C10–C12": 1.41, "C7–C14": 1.41, "C12–C14": 1.44}, "bader_charge_e": -1.61, "bader_charges_e": {"C1": -0.01, "C5": -0.22, "C7": -0.04, "C8": -0.35, "C10": -0.09, "C12": -0.29, "C14": -0.16}, "work_function_eV": {"clean": 3.36, "with_it": 3.5}, "largest_move_of_a_slab_atom_Å": 0.2, "wavenumbers_cm-1": "384i 57 80 95 175 209 212 242 302 352 446 493 563 610 645 672 723 732 744 820 841 880 882 906 990 1007 1029 1057 1173 1211 1238 1324 1355 1363 1402 1454 1480 1589 3017 3064 3068 3073 3102 3125 3157", "structure_Å": "C1 0.00 0.00 3.07; H2 0.83 1.23 1.84; H3 -0.51 0.89 3.43; H4 1.04 -0.12 3.36; C5 -0.71 -1.08 2.58; H6 -0.19 -2.04 2.53; C7 -2.16 -1.15 2.52; C8 -3.09 -0.04 2.42; H9 -2.85 0.99 2.70; C10 -4.41 -0.59 2.50; H11 -5.33 -0.02 2.56; C12 -4.31 -2.00 2.47; H13 -5.14 -2.69 2.67; C14 -2.91 -2.34 2.50; H15 -2.51 -3.34 2.68; Al(s) 0.96 1.42 0.20; Al(s) -0.68 -1.06 0.07; Al(s) -3.14 0.54 0.15; Al(s) -4.79 -1.89 0.11"}}, "notes": ["No barrier was sought between the gas and its adsorbed state."], "run_times": ["a search for a fragment's poses with the learned potential PET-MAD (99 atoms): 784 s on 16 vCPUs (AMD EPYC).", "a search for a step's saddles with the learned potential PET-MAD (99 atoms): 1,388 s on 16 vCPUs (AMD EPYC).", "rev-vdW-DF2 search for a saddle and its ends in our DFT code, with the learned potential PET-MAD choosing the steps, 2 runs (99 atoms): 673 to 821 s each on 16 vCPUs (AMD EPYC).", "rev-vdW-DF2 relaxation of a slab in our DFT code (84 atoms): 28 s on 16 vCPUs (AMD EPYC).", "rev-vdW-DF2 single point on a slab in our DFT code, with a search for lower electronic states, 3 runs (84 to 99 atoms): 16 to 451 s each on 16 vCPUs (AMD EPYC).", "r²SCAN+rVV10 single point on a slab in our DFT code, with a search for lower electronic states, 2 runs (84 to 99 atoms): 105 to 150 s each on 16 vCPUs (AMD EPYC).", "optB88-vdW single point on a slab in our DFT code, with a search for lower electronic states, 2 runs (84 to 99 atoms): 30 to 74 s each on 16 vCPUs (AMD EPYC).", "RPBE single point on a slab in our DFT code, with a search for lower electronic states, 2 runs (84 to 99 atoms): 25 to 61 s each on 16 vCPUs (AMD EPYC).", "searches for saddles and their ends with a learned potential, and not DFT (99 atoms): 17 s on one shared H100.", "rev-vdW-DF2 force constants of an adsorbate by finite differences in our DFT code, 3 runs (99 atoms): 374 to 555 s each on 16 vCPUs (AMD EPYC)."]}